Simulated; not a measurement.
{"material": "amorphous SiO₂/largely crystalline HfO₂ with an oxide layer of 50% Ba and 50% Yb", "family": "dipole layers between amorphous silica and largely crystalline hafnia", "design": {"dopant": "Ba", "codopant": "Yb", "share": 50}, "added_cations_1e14_per_cm2": {"Ba": 3.63, "Yb": 3.63}, "method": "Learned potentials made this structure. NEP89 quenched the two films, and PET-MAD relaxed them, and then, with every mass set to 25 u, melted the middle of the stack at 5000 K, held it at 3200 K for 4.5 ps, cooled it to 1400 K in 9 ps and then to 100 K, and relaxed it. r²SCAN in VASP at 420 eV (PAW, Γ point, dipole correction) then relaxed it for up to 12 steps, towards 0.12 eV/Å. Atoms tagged 0 stayed where the potentials put them, and those tagged 2 moved as one body. A threshold shift is the vacuum step of a blank, which is the same stack with a layer of HfO₂, less this stack's. The learned potential is poor for open 4f shells, so it melted Lu in place of Yb, and only the DFT relaxation tells the two apart. There Yb is trivalent, with its 4f electrons held in the core, so their levels are left out of the gap. Our DFT code has no PAW file of Eu, Gd or Yb with 4f in the core, so VASP calculated these cells. The undoped ones are our DFT code's.", "check_against_measurements": "This method missed its check: for six elements, differences between mean shifts were 0.32 V off, where 0.25 was allowed and predicting no change gives 0.44. That supports a large change's direction, and not its size. The other quantities are unchecked. No measured shift was compared for Ba. No measured shift was compared for Yb.", "limits": "There is no silicon channel, gate metal or fixed charge, and the layer was put at the interface by hand. The potentials have no explicit long-range electrostatics. PET-MAD's energies favour large dipoles more than r²SCAN's do, so it probably exaggerates differences between layers. The slab's free faces can set its gap. The melt's height is fixed by an assumed volume for each oxide, which the added thickness mostly repeats.", "note": "This is one small glass. Its step scatters from glass to glass by 0.6 to 1.2 V, depending on the layer, so only the mean of many is a prediction. A state's shares are of its weight inside VASP's PAW spheres, and another division would give other shares.", "zero_of_the_shifts": "The blank only adds HfO₂ to HfO₂, which should shift nothing, yet its vacuum step lies 0.26 ± 0.05 V from that of the stack with no layer, for an unknown cause. So the zero of these shifts is unsure by about that much, and those from the blank were mostly more negative than the measured ones.", "threshold_shift_of_all_cells_V": {"mean": -0.922, "standard_error": 0.08, "cells": 127, "mean_from_the_stack_with_no_layer": -0.654}, "r2SCAN": {"vacuum_step_hafnia_less_silica_eV": 0.179, "slab_gap_eV": 3.734, "highest_filled_state_shares": {"O": 0.86, "Si": 0.0, "Hf": 0.02, "Ba": 0.03, "Yb": 0.09}, "lowest_empty_state_shares": {"O": 0.57, "Si": 0.38, "Hf": 0.01, "Ba": 0.02, "Yb": 0.02}, "threshold_shift_V": -0.975, "largest_force_left_eV_per_angstrom": 0.093, "dopants": {"Ba": {"effective_coordination_number": 5.58, "oxygen_bond_angstrom": 2.688, "share_of_its_oxygens_on_Si": 0.41, "share_of_its_oxygens_on_Hf": 0.65}, "Yb": {"effective_coordination_number": 5.66, "oxygen_bond_angstrom": 2.213, "share_of_its_oxygens_on_Si": 0.21, "share_of_its_oxygens_on_Hf": 0.79}}, "Si_O_Si_bridges": 44, "oxygens_on_one_Si": 8, "O_O_bonds": 0}, "structure_from_the_learned_potentials": {"cell_angstrom": [10.5, 10.5, 29.0], "elements": "O Si O O Si O O O Si O O O Si Si O O Si O O Si Si Si O O O O O O O Si Si O O Si O Si Si O Si O O O O O O O Si O O Si O Si O Si O Si O O O Si O O O Si O O Si Si O O O O O O Hf O O Hf O Hf O Hf O O Hf O O O O O O Hf O O Hf Hf O O Hf O Hf O O O O O O Hf Hf Hf O Hf O Hf Hf O Hf O O O O Hf O O O Hf Hf O O Hf O O O Hf O O Hf O O O Hf O O O Ba Yb O O Ba O Ba Yb O O O Yb O O Yb O Ba O", "tags": "111010011110011110000000011011011100110100001000111110100110100100001011222122221211212122112121111122112111112221121122112212211222121112221221111111111111111111", "positions_angstrom": [[2.583, 10.307, 14.706], [0.169, 8.476, 10.88], [6.004, 6.214, 8.846], [5.727, 4.44, 7.142], [1.871, 3.519, 16.672], [9.86, 3.636, 5.742], [4.069, 10.345, 7.481], [7.261, 7.99, 10.263], [0.679, 0.86, 11.552], [6.581, 3.931, 9.582], [5.727, 10.06, 10.825], [3.89, 1.062, 5.139], [5.192, 7.603, 5.927], [6.228, 2.474, 10.177], [0.916, 5.315, 10.234], [3.135, 5.934, 9.1], [1.566, 6.389, 9.172], [2.062, 2.992, 5.491], [9.553, 6.292, 5.9], [6.739, 4.906, 8.3], [4.602, 10.347, 5.936], [10.162, 10.208, 6.368], [0.714, 2.523, 7.679], [4.682, 3.587, 5.054], [3.867, 2.398, 7.397], [8.483, 8.08, 17.17], [1.781, 1.464, 12.583], [0.279, 1.008, 5.571], [9.171, 2.47, 9.357], [8.355, 8.566, 9.203], [3.622, 2.554, 5.778], [1.295, 7.863, 9.85], [3.896, 2.09, 14.008], [5.798, 8.419, 10.917], [6.201, 0.14, 6.103], [4.479, 6.776, 8.77], [3.014, 0.844, 13.574], [0.825, 1.197, 9.961], [4.22, 1.172, 8.423], [3.494, 0.756, 9.808], [7.399, 4.626, 5.166], [4.439, 8.884, 5.229], [8.222, 4.952, 7.613], [5.248, 6.187, 5.132], [5.77, 1.564, 8.899], [1.017, 6.368, 7.608], [5.783, 4.693, 5.55], [9.318, 7.638, 8.236], [0.71, 9.718, 11.796], [10.438, 5.476, 11.555], [3.811, 10.48, 12.408], [4.496, 0.584, 11.107], [9.852, 1.769, 11.904], [8.778, 4.847, 6.067], [7.462, 2.257, 11.203], [7.301, 9.563, 6.606], [8.658, 9.953, 5.827], [10.014, 7.105, 11.582], [2.98, 2.365, 17.0], [10.303, 7.266, 6.992], [4.997, 2.18, 11.237], [10.142, 0.188, 7.922], [4.367, 7.405, 7.297], [8.973, 2.761, 10.969], [7.586, 9.566, 8.209], [0.325, 8.695, 6.338], [10.347, 1.604, 8.69], [0.586, 2.57, 6.063], [0.489, 5.152, 13.004], [6.732, 8.081, 6.204], [9.447, 9.257, 10.163], [4.579, 7.89, 9.957], [8.736, 9.517, 21.931], [5.236, 6.794, 22.13], [1.737, 8.268, 23.516], [1.474, 2.342, 19.308], [3.478, 1.872, 23.94], [10.483, 0.432, 22.41], [5.229, 4.264, 21.934], [10.483, 5.68, 22.417], [6.915, 5.545, 20.334], [5.238, 8.267, 23.521], [3.293, 7.194, 15.978], [10.286, 5.531, 16.174], [6.984, 0.43, 22.417], [5.332, 0.282, 18.27], [6.982, 1.87, 23.945], [8.676, 5.565, 18.209], [10.486, 9.563, 23.883], [1.734, 6.793, 22.128], [5.157, 5.358, 13.842], [8.603, 4.468, 19.891], [1.733, 1.544, 22.124], [0.019, 0.186, 20.228], [8.73, 3.016, 23.521], [1.62, 9.144, 19.722], [3.637, 3.057, 20.153], [0.417, 2.711, 16.77], [7.061, 1.667, 18.653], [3.451, 8.175, 19.828], [1.731, 3.016, 23.517], [6.989, 9.563, 23.893], [1.691, 7.667, 18.107], [6.206, 7.673, 15.312], [3.486, 7.124, 23.94], [6.998, 0.256, 20.294], [3.453, 5.563, 20.138], [5.292, 4.262, 19.771], [0.04, 1.32, 18.433], [3.577, 6.781, 18.239], [10.483, 1.869, 23.941], [3.484, 5.681, 22.415], [8.735, 6.794, 22.129], [3.603, 1.61, 18.774], [1.869, 4.216, 19.858], [8.733, 1.547, 22.128], [10.153, 7.094, 17.466], [5.054, 8.084, 17.925], [3.488, 9.566, 23.892], [10.487, 7.121, 23.944], [7.452, 2.158, 16.726], [8.616, 9.338, 19.79], [5.241, 9.514, 21.935], [5.234, 1.543, 22.131], [1.607, 10.379, 18.047], [8.737, 8.267, 23.518], [6.983, 5.679, 22.418], [0.049, 5.13, 20.27], [8.71, 0.205, 18.253], [3.483, 0.43, 22.414], [6.974, 4.312, 23.895], [1.74, 9.515, 21.931], [3.42, 0.161, 20.22], [5.23, 3.018, 23.52], [6.999, 8.252, 19.605], [10.24, 8.165, 19.491], [5.248, 9.272, 19.67], [8.725, 4.266, 21.937], [6.988, 7.12, 23.946], [1.731, 4.265, 21.934], [4.537, 7.149, 14.102], [10.476, 4.312, 23.891], [3.479, 4.315, 23.892], [5.12, 5.403, 18.049], [7.701, 6.18, 13.716], [1.374, 6.186, 14.798], [2.783, 6.756, 13.312], [9.138, 2.823, 18.763], [3.122, 4.123, 12.609], [0.45, 8.01, 15.772], [5.189, 3.491, 15.794], [6.795, 6.684, 17.289], [5.287, 2.745, 18.356], [9.204, 4.371, 11.282], [5.68, 7.863, 12.425], [2.135, 9.059, 16.283], [7.02, 3.101, 20.046], [2.246, 4.266, 15.294], [8.933, 3.935, 16.723], [2.054, 4.712, 17.868], [7.067, 9.911, 16.113], [7.352, 5.064, 15.888]]}, "structure_after_r2SCAN": {"cell_angstrom": [10.5, 10.5, 29.0], "elements": "O Si O O Si O O O Si O O O Si Si O O Si O O Si Si Si O O O O O O O Si Si O O Si O Si Si O Si O O O O O O O Si O O Si O Si O Si O Si O O O Si O O O Si O O Si Si O O O O O O Hf O O Hf O Hf O Hf O O Hf O O O O O O Hf O O Hf Hf O O Hf O Hf O O O O O O Hf Hf Hf O Hf O Hf Hf O Hf O O O O Hf O O O Hf Hf O O Hf O O O Hf O O Hf O O O Hf O O O Ba Yb O O Ba O Ba Yb O O O Yb O O Yb O Ba O", "tags": "111010011110011110000000011011011100110100001000111110100110100100001011222122221211212122112121111122112111112221121122112212211222121112221221111111111111111111", "positions_angstrom": [[2.547, 10.462, 14.624], [0.19, 8.477, 10.867], [5.996, 6.202, 8.855], [5.727, 4.44, 7.142], [1.759, 3.605, 16.379], [9.86, 3.636, 5.742], [4.069, 10.345, 7.481], [7.265, 7.995, 10.24], [0.679, 0.868, 11.529], [6.601, 3.918, 9.566], [5.738, 10.099, 10.76], [3.89, 1.062, 5.139], [5.192, 7.603, 5.927], [6.23, 2.463, 10.15], [0.859, 5.301, 10.14], [3.141, 5.927, 9.098], [1.572, 6.392, 9.16], [2.062, 2.992, 5.491], [9.553, 6.292, 5.9], [6.739, 4.906, 8.3], [4.602, 10.347, 5.936], [10.162, 10.208, 6.368], [0.714, 2.523, 7.679], [4.682, 3.587, 5.054], [3.867, 2.398, 7.397], [8.381, 8.21, 16.739], [1.799, 1.522, 12.485], [0.279, 1.008, 5.571], [9.151, 2.452, 9.334], [8.368, 8.575, 9.203], [3.622, 2.554, 5.778], [1.311, 7.868, 9.831], [3.938, 2.191, 13.832], [5.802, 8.46, 10.867], [6.201, 0.14, 6.103], [4.479, 6.776, 8.77], [3.028, 0.949, 13.489], [0.825, 1.197, 9.94], [4.22, 1.172, 8.423], [3.48, 0.766, 9.794], [7.399, 4.626, 5.166], [4.439, 8.884, 5.229], [8.222, 4.952, 7.613], [5.248, 6.187, 5.132], [5.778, 1.563, 8.86], [1.017, 6.368, 7.608], [5.783, 4.693, 5.55], [9.318, 7.638, 8.236], [0.711, 9.729, 11.783], [10.396, 5.466, 11.469], [3.824, 10.499, 12.384], [4.497, 0.597, 11.082], [9.835, 1.756, 11.88], [8.778, 4.847, 6.067], [7.455, 2.211, 11.176], [7.301, 9.563, 6.606], [8.658, 9.953, 5.827], [9.997, 7.102, 11.515], [2.862, 2.454, 16.718], [10.303, 7.266, 6.992], [4.988, 2.192, 11.184], [10.142, 0.188, 7.922], [4.367, 7.405, 7.297], [8.955, 2.752, 10.947], [7.586, 9.566, 8.209], [0.325, 8.695, 6.338], [10.347, 1.604, 8.69], [0.586, 2.57, 6.063], [0.508, 5.11, 12.868], [6.732, 8.081, 6.204], [9.466, 9.27, 10.15], [4.584, 7.925, 9.911], [8.596, 9.695, 21.59], [5.097, 6.972, 21.79], [1.598, 8.446, 23.176], [1.333, 2.478, 18.997], [3.339, 2.051, 23.599], [10.344, 0.61, 22.069], [5.09, 4.443, 21.593], [10.344, 5.859, 22.076], [6.785, 5.717, 19.99], [5.099, 8.446, 23.18], [3.161, 7.23, 15.728], [10.127, 5.682, 15.82], [6.845, 0.608, 22.077], [5.2, 0.432, 17.959], [6.843, 2.048, 23.604], [8.604, 5.757, 17.925], [10.347, 9.742, 23.543], [1.595, 6.972, 21.788], [5.097, 5.454, 13.63], [8.483, 4.637, 19.575], [1.594, 1.722, 21.784], [-0.138, 0.344, 19.912], [8.591, 3.195, 23.18], [1.454, 9.269, 19.44], [3.487, 3.23, 19.832], [0.293, 2.816, 16.456], [6.942, 1.832, 18.362], [3.289, 8.339, 19.558], [1.591, 3.194, 23.177], [6.85, 9.742, 23.553], [1.543, 7.765, 17.855], [6.037, 7.794, 15.157], [3.346, 7.302, 23.599], [6.871, 0.424, 19.97], [3.291, 5.717, 19.83], [5.163, 4.404, 19.474], [-0.088, 1.454, 18.122], [3.422, 6.898, 18.006], [10.343, 2.047, 23.6], [3.345, 5.859, 22.074], [8.596, 6.973, 21.789], [3.481, 1.764, 18.488], [1.718, 4.342, 19.546], [8.594, 1.725, 21.787], [10.007, 7.235, 17.143], [4.837, 8.248, 17.648], [3.349, 9.744, 23.551], [10.348, 7.3, 23.604], [7.337, 2.326, 16.447], [8.48, 9.531, 19.478], [5.102, 9.693, 21.594], [5.095, 1.721, 21.79], [1.446, 10.488, 17.772], [8.598, 8.446, 23.177], [6.844, 5.858, 22.078], [-0.079, 5.291, 19.953], [8.582, 0.366, 17.93], [3.344, 0.608, 22.074], [6.834, 4.49, 23.554], [1.601, 9.693, 21.59], [3.311, 0.319, 19.906], [5.091, 3.196, 23.179], [6.872, 8.448, 19.161], [10.066, 8.341, 19.151], [5.08, 9.438, 19.351], [8.585, 4.445, 21.596], [6.849, 7.298, 23.605], [1.591, 4.443, 21.594], [4.446, 7.208, 13.947], [10.337, 4.49, 23.55], [3.34, 4.493, 23.551], [4.979, 5.559, 17.785], [7.698, 6.448, 13.693], [1.333, 6.284, 14.586], [2.722, 6.86, 13.048], [9.032, 2.983, 18.467], [3.109, 4.217, 12.431], [0.401, 8.128, 15.479], [5.12, 3.67, 15.602], [6.666, 6.889, 17.137], [5.167, 2.876, 18.096], [9.161, 4.364, 11.21], [5.675, 7.951, 12.371], [2.062, 9.136, 16.099], [6.908, 3.282, 19.724], [2.164, 4.336, 15.003], [8.826, 4.079, 16.449], [1.902, 4.817, 17.556], [6.899, 10.108, 15.804], [7.228, 5.239, 15.728]]}, "run_times": ["melt and quench of 2 cells with the learned potential PET-MAD, 64 runs (162 atoms): 2,030 to 5,521 s each on 4 vCPUs (AMD EPYC, Intel Xeon).", "r²SCAN relaxation in VASP, 128 runs (162 atoms): 865 to 6,816 s each on 16 vCPUs (AMD EPYC, Intel Xeon).", "HSE06 single point in VASP, 4 runs (162 atoms): 1,138 to 2,024 s each on 16 vCPUs (AMD EPYC, Intel Xeon)."]}